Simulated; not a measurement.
{"formula": "Sc2V4Al3C3", "space_group": "C2/c", "property": "plasma frequency and Fermi velocity", "method": {"name": "r²SCAN", "program": "The DFT code and BoltzTraP2 26.3.1", "known_error": "In our tests on 28 metals, its plasma frequencies missed the measured ones by 13% in the median and were mostly too high, most of all in the magnets Fe and FeSn, at 1.7 and 2.6 times the measured."}, "notes": ["BoltzTraP2 interpolated the bands from 4104 irreducible k-points. The sums over the Fermi surface are at 300 K, without spin–orbit coupling. The plasma frequency is Drude's, unscreened. All electrons are taken to have one mean free path λ, which isn't calculated. Correlations that make electrons heavier are left out.", "These are the figures of the magnetic order that is given, and can change much with that order."], "caution": "The crystal's structure or ground state is in some doubt; see the notes after the results.", "structure": {"cell": {"a": 9.164, "b": 5.286, "c": 13.518, "beta": 103.43}, "sites": [["Sc", "8f", 0.0409, 0.0792, 0.8895], ["V", "8f", 0.1089, 0.4044, 0.0746], ["V", "8f", 0.2308, 0.4228, 0.4255], ["Al", "4e", 0, 0.427, 0.25], ["Al", "8f", 0.2449, 0.1591, 0.2516], ["C", "4c", 0.25, 0.25, 0], ["C", "8f", 0.0869, 0.2606, 0.5]], "relaxed_in": "r²SCAN", "starting_structure": "a calculated one from the Open Quantum Materials Database"}, "values": {"plasma_frequency_eV": 2.06, "rms_fermi_velocity_1e5_m_per_s": 1.87, "resistivity_times_mean_free_path_1e-16_ohm_m2": 23.2, "lowest_plasma_frequency_eV": 1.85, "highest_plasma_frequency_eV": 2.35, "resistivity_times_mean_free_path_along_best_axis_1e-16_ohm_m2": 18.8, "resistivity_times_mean_free_path_along_worst_axis_1e-16_ohm_m2": 27.5, "spin_polarisation_of_current_percent": 1}, "ground_state": {"method": "r²SCAN", "program": "dft", "energy_above_hull_meV_per_atom": 0, "magnetic_order": "ferromagnetic", "kind_of_order_is_decided_in_this_method": false}, "notes_on_the_results": {"notes": ["The plasma frequency is 2.35 eV at 4° from a, 1.96 along b and 1.85 at 4° from the normal to the ab plane, with a root mean square of 2.06.", "The resistivity times λ is 18.8 × 10⁻¹⁶ Ω m² at 6° from a, 25.3 along b and 27.5 at 6° from the normal to the ab plane, with a harmonic mean of 23.2.", "The mean plasma frequency is 1.47 eV for the majority spin and 1.45 eV for the minority spin, which add in squares. In these sums the two spins have 0.35 and 0.27 states per eV and atom, with root-mean-square velocities of 1.76 and 2.00 × 10⁵ m/s. With one relaxation time, the current's spin polarisation is 1%, in favour of the majority spin.", "The remaining notes are on the crystal's structure and ground state.", "The magnetic order is undecided, since the lowest states are too close to rank with confidence. DFT often gives a metal weak moments that the real one lacks, so this one's may not be real."]}, "run_times": {"this_property": ["r²SCAN single point with band energies, 21 runs (24 atoms, 300 k-points, spin-polarised): from 64 s (bands at 70 k-points) to 1.9 min (bands at 456 k-points) on 16 vCPUs (AMD EPYC), summing to 31 min.", "BoltzTraP2, band interpolation and Boltzmann transport, 4 runs (24 atoms): from 5 s (23 bands, 70 irreducible k-points) to 15 s (24 bands, 1,469 irreducible k-points) on 4 vCPUs (AMD EPYC), summing to 30 s.", "BoltzTraP2, band interpolation and Boltzmann transport (24 atoms, 24 bands, 4,104 irreducible k-points): 60 s on 32 vCPUs (AMD EPYC).", "Together these used 8.9 vCPU-hours."]}}